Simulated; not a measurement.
{"formula": "ScAs3O9", "space_group": "Cc", "property": "infrared spectrum", "method": {"name": "r²SCAN, from the harmonic vibrations at Γ and the Born charges", "program": "dft", "known_error": "In our tests of r²SCAN on 200 measured infrared and Raman lines of 41 crystals, half of the frequencies were within 1.6% and nine in ten within 7%, soft ones worst, but no intensity was compared with a measurement."}, "notes": ["By symmetry, the optical modes are 37A′ + 38A″, seen in both Raman and infrared spectra.", "Only a few kinds of bond are examined in naming a mode's motion, so it may also stretch others.", "The lines are at their harmonic, transverse frequencies. Stability away from Γ wasn't calculated. Intensities are areas, averaged over directions and for a mole of the formula as it's written. A relative one has the largest as 100. Brackets give the direction of the field that is absorbed. Only the main shares of the kinetic energy are given.", "The remaining notes are on the crystal's structure and ground state.", "The gap in r²SCAN is typically 20 to 30% too narrow, by our tests."], "caution": "Some of these results are doubtful; see the notes after them.", "values": {"infrared_active_lines": 75, "strongest_line_cm-1": 854, "its_intensity_km_per_mol": 1173, "total_intensity_km_per_mol": 9863, "highest_polar_longitudinal_frequency_cm-1": 1026, "lines": [{"frequency_cm-1": 64, "symmetry": "A″ (∥ b)", "relative_intensity": 0, "raman_active": true, "kinetic_energy": "O 63%, As 32%"}, {"frequency_cm-1": 79, "symmetry": "A″ (∥ b)", "relative_intensity": 0, "raman_active": true, "kinetic_energy": "As 53%, O 43%"}, {"frequency_cm-1": 85, "symmetry": "A′ (⊥ b)", "relative_intensity": 0, "raman_active": true, "kinetic_energy": "O 51%, As 47%"}, {"frequency_cm-1": 88, "symmetry": "A″ (∥ b)", "relative_intensity": 0, "raman_active": true, "kinetic_energy": "As 50%, O 44%"}, {"frequency_cm-1": 97, "symmetry": "A′ (⊥ b)", "relative_intensity": 0, "raman_active": true, "kinetic_energy": "As 51%, O 44%"}, {"frequency_cm-1": 102, "symmetry": "A′ (⊥ b)", "relative_intensity": 0, "raman_active": true, "kinetic_energy": "O 81%"}, {"frequency_cm-1": 104, "symmetry": "A″ (∥ b)", "relative_intensity": 0, "raman_active": true, "kinetic_energy": "O 62%, As 35%"}, {"frequency_cm-1": 121, "symmetry": "A′ (⊥ b)", "relative_intensity": 0, "raman_active": true, "kinetic_energy": "O 53%, As 44%"}, {"frequency_cm-1": 129, "symmetry": "A″ (∥ b)", "relative_intensity": 0, "raman_active": true, "kinetic_energy": "O 63%, As 32%"}, {"frequency_cm-1": 130, "symmetry": "A′ (⊥ b)", "relative_intensity": 0, "raman_active": true, "kinetic_energy": "O 78%, As 17%"}, {"frequency_cm-1": 138, "symmetry": "A″ (∥ b)", "relative_intensity": 0, "raman_active": true, "kinetic_energy": "O 55%, As 34%"}, {"frequency_cm-1": 156, "symmetry": "A′ (⊥ b)", "relative_intensity": 0, "raman_active": true, "kinetic_energy": "O 64%, As 21%"}, {"frequency_cm-1": 168, "symmetry": "A″ (∥ b)", "relative_intensity": 0, "raman_active": true, "kinetic_energy": "O 68%, As 31%"}, {"frequency_cm-1": 179, "symmetry": "A″ (∥ b)", "relative_intensity": 0, "raman_active": true, "kinetic_energy": "O 70%, As 18%"}, {"frequency_cm-1": 179, "symmetry": "A′ (⊥ b)", "relative_intensity": 2, "raman_active": true, "kinetic_energy": "O 73%, As 20%"}, {"frequency_cm-1": 183, "symmetry": "A′ (⊥ b)", "relative_intensity": 0, "raman_active": true, "kinetic_energy": "O 57%, Sc 23%, As 20%"}, {"frequency_cm-1": 190, "symmetry": "A″ (∥ b)", "relative_intensity": 0, "raman_active": true, "kinetic_energy": "O 62%, As 31%"}, {"frequency_cm-1": 198, "symmetry": "A″ (∥ b)", "relative_intensity": 0, "raman_active": true, "kinetic_energy": "O 75%, As 16%"}, {"frequency_cm-1": 199, "symmetry": "A′ (⊥ b)", "relative_intensity": 0, "raman_active": true, "kinetic_energy": "As 47%, O 47%"}, {"frequency_cm-1": 206, "symmetry": "A′ (⊥ b)", "relative_intensity": 1, "raman_active": true, "kinetic_energy": "O 76%, As 24%"}, {"frequency_cm-1": 208, "symmetry": "A″ (∥ b)", "relative_intensity": 0, "raman_active": true, "kinetic_energy": "O 62%, As 32%"}, {"frequency_cm-1": 221, "symmetry": "A″ (∥ b)", "relative_intensity": 5, "raman_active": true, "kinetic_energy": "O 66%, Sc 17%, As 17%"}, {"frequency_cm-1": 231, "symmetry": "A′ (⊥ b)", "relative_intensity": 8, "raman_active": true, "kinetic_energy": "O 53%, Sc 24%, As 23%"}, {"frequency_cm-1": 243, "symmetry": "A′ (⊥ b)", "relative_intensity": 4, "raman_active": true, "kinetic_energy": "O 69%, As 18%"}, {"frequency_cm-1": 248, "symmetry": "A″ (∥ b)", "relative_intensity": 0, "raman_active": true, "kinetic_energy": "O 56%, Sc 27%, As 16%"}, {"frequency_cm-1": 250, "symmetry": "A′ (⊥ b)", "relative_intensity": 35, "raman_active": true, "kinetic_energy": "O 53%, Sc 24%, As 23%"}, {"frequency_cm-1": 258, "symmetry": "A″ (∥ b)", "relative_intensity": 36, "raman_active": true, "kinetic_energy": "O 61%, Sc 26%"}, {"frequency_cm-1": 260, "symmetry": "A′ (⊥ b)", "relative_intensity": 3, "raman_active": true, "kinetic_energy": "O 70%"}, {"frequency_cm-1": 262, "symmetry": "A″ (∥ b)", "relative_intensity": 0, "raman_active": true, "kinetic_energy": "O 60%, Sc 21%, As 19%"}, {"frequency_cm-1": 274, "symmetry": "A″ (∥ b)", "relative_intensity": 9, "raman_active": true, "kinetic_energy": "O 82%"}, {"frequency_cm-1": 276, "symmetry": "A′ (⊥ b)", "relative_intensity": 25, "raman_active": true, "kinetic_energy": "O 63%, As 22%, Sc 15%"}, {"frequency_cm-1": 282, "symmetry": "A″ (∥ b)", "relative_intensity": 24, "raman_active": true, "kinetic_energy": "O 65%, As 28%"}, {"frequency_cm-1": 296, "symmetry": "A″ (∥ b)", "relative_intensity": 8, "raman_active": true, "kinetic_energy": "O 73%"}, {"frequency_cm-1": 297, "symmetry": "A′ (⊥ b)", "relative_intensity": 21, "raman_active": true, "kinetic_energy": "O 74%"}, {"frequency_cm-1": 299, "symmetry": "A′ (⊥ b)", "relative_intensity": 9, "raman_active": true, "kinetic_energy": "O 81%"}, {"frequency_cm-1": 315, "symmetry": "A′ (⊥ b)", "relative_intensity": 9, "raman_active": true, "kinetic_energy": "O 80%, As 17%"}, {"frequency_cm-1": 319, "symmetry": "A″ (∥ b)", "relative_intensity": 0, "raman_active": true, "kinetic_energy": "O 82%, As 16%"}, {"frequency_cm-1": 323, "symmetry": "A′ (⊥ b)", "relative_intensity": 6, "raman_active": true, "kinetic_energy": "O 77%, As 16%"}, {"frequency_cm-1": 334, "symmetry": "A″ (∥ b)", "relative_intensity": 0, "raman_active": true, "kinetic_energy": "O 69%, As 29%"}, {"frequency_cm-1": 343, "symmetry": "A′ (⊥ b)", "relative_intensity": 17, "raman_active": true, "kinetic_energy": "O 85%"}, {"frequency_cm-1": 345, "symmetry": "A″ (∥ b)", "relative_intensity": 1, "raman_active": true, "kinetic_energy": "O 80%, As 18%"}, {"frequency_cm-1": 363, "symmetry": "A″ (∥ b)", "relative_intensity": 5, "raman_active": true, "kinetic_energy": "O 67%, As 21%"}, {"frequency_cm-1": 366, "symmetry": "A′ (⊥ b)", "relative_intensity": 7, "raman_active": true, "kinetic_energy": "O 80%, As 18%"}, {"frequency_cm-1": 384, "symmetry": "A″ (∥ b)", "relative_intensity": 0, "raman_active": true, "kinetic_energy": "O 65%, As 19%, Sc 16%"}, {"frequency_cm-1": 388, "symmetry": "A′ (⊥ b)", "relative_intensity": 4, "raman_active": true, "kinetic_energy": "O 69%, As 18%"}, {"frequency_cm-1": 394, "symmetry": "A′ (⊥ b)", "relative_intensity": 6, "raman_active": true, "kinetic_energy": "O 49%, As 30%, Sc 22%"}, {"frequency_cm-1": 403, "symmetry": "A′ (⊥ b)", "relative_intensity": 20, "raman_active": true, "kinetic_energy": "O 53%, As 24%, Sc 22%"}, {"frequency_cm-1": 405, "symmetry": "A″ (∥ b)", "relative_intensity": 2, "raman_active": true, "kinetic_energy": "O 66%, As 20%"}, {"frequency_cm-1": 420, "symmetry": "A″ (∥ b)", "relative_intensity": 2, "raman_active": true, "kinetic_energy": "O 62%, Sc 21%, As 16%"}, {"frequency_cm-1": 431, "symmetry": "A′ (⊥ b)", "relative_intensity": 18, "raman_active": true, "kinetic_energy": "O 65%, As 21%"}, {"frequency_cm-1": 446, "symmetry": "A″ (∥ b)", "relative_intensity": 7, "raman_active": true, "kinetic_energy": "O 63%, Sc 19%, As 18%"}, {"frequency_cm-1": 490, "symmetry": "A′ (⊥ b)", "relative_intensity": 2, "raman_active": true, "kinetic_energy": "O 66%, As 33%"}, {"frequency_cm-1": 509, "symmetry": "A″ (∥ b)", "relative_intensity": 11, "raman_active": true, "kinetic_energy": "O 62%, As 37%"}, {"frequency_cm-1": 518, "symmetry": "A′ (⊥ b)", "relative_intensity": 9, "raman_active": true, "kinetic_energy": "O 69%, As 30%"}, {"frequency_cm-1": 521, "symmetry": "A″ (∥ b)", "relative_intensity": 3, "raman_active": true, "kinetic_energy": "O 69%, As 26%"}, {"frequency_cm-1": 544, "symmetry": "A′ (⊥ b)", "relative_intensity": 8, "raman_active": true, "kinetic_energy": "O 63%, As 36%"}, {"frequency_cm-1": 548, "symmetry": "A″ (∥ b)", "relative_intensity": 0, "raman_active": true, "kinetic_energy": "O 63%, As 36%"}, {"frequency_cm-1": 784, "symmetry": "A′ (⊥ b)", "relative_intensity": 62, "raman_active": true, "kinetic_energy": "O 93%", "motion": "stretches As–O"}, {"frequency_cm-1": 808, "symmetry": "A″ (∥ b)", "relative_intensity": 0, "raman_active": true, "kinetic_energy": "O 90%", "motion": "stretches As–O"}, {"frequency_cm-1": 815, "symmetry": "A″ (∥ b)", "relative_intensity": 98, "raman_active": true, "kinetic_energy": "O 89%", "motion": "stretches As–O"}, {"frequency_cm-1": 832, "symmetry": "A′ (⊥ b)", "relative_intensity": 10, "raman_active": true, "kinetic_energy": "O 87%", "motion": "stretches As–O"}, {"frequency_cm-1": 854, "symmetry": "A′ (⊥ b)", "relative_intensity": 100, "raman_active": true, "kinetic_energy": "O 87%", "motion": "stretches As–O"}, {"frequency_cm-1": 860, "symmetry": "A″ (∥ b)", "relative_intensity": 27, "raman_active": true, "kinetic_energy": "O 86%", "motion": "stretches As–O"}, {"frequency_cm-1": 920, "symmetry": "A′ (⊥ b)", "relative_intensity": 36, "raman_active": true, "kinetic_energy": "O 85%, As 15%", "motion": "stretches As–O"}, {"frequency_cm-1": 922, "symmetry": "A″ (∥ b)", "relative_intensity": 0, "raman_active": true, "kinetic_energy": "O 86%", "motion": "stretches As–O"}, {"frequency_cm-1": 924, "symmetry": "A′ (⊥ b)", "relative_intensity": 97, "raman_active": true, "kinetic_energy": "O 79%, As 21%", "motion": "stretches As–O"}, {"frequency_cm-1": 929, "symmetry": "A′ (⊥ b)", "relative_intensity": 7, "raman_active": true, "kinetic_energy": "O 86%", "motion": "stretches As–O"}, {"frequency_cm-1": 931, "symmetry": "A″ (∥ b)", "relative_intensity": 37, "raman_active": true, "kinetic_energy": "O 79%, As 21%", "motion": "stretches As–O"}, {"frequency_cm-1": 938, "symmetry": "A′ (⊥ b)", "relative_intensity": 3, "raman_active": true, "kinetic_energy": "O 94%", "motion": "stretches As–O"}, {"frequency_cm-1": 941, "symmetry": "A″ (∥ b)", "relative_intensity": 7, "raman_active": true, "kinetic_energy": "O 94%", "motion": "stretches As–O"}, {"frequency_cm-1": 945, "symmetry": "A″ (∥ b)", "relative_intensity": 0, "raman_active": true, "kinetic_energy": "O 93%", "motion": "stretches As–O"}, {"frequency_cm-1": 950, "symmetry": "A′ (⊥ b)", "relative_intensity": 22, "raman_active": true, "kinetic_energy": "O 87%", "motion": "stretches As–O"}, {"frequency_cm-1": 953, "symmetry": "A″ (∥ b)", "relative_intensity": 0, "raman_active": true, "kinetic_energy": "O 89%", "motion": "stretches As–O"}, {"frequency_cm-1": 977, "symmetry": "A′ (⊥ b)", "relative_intensity": 2, "raman_active": true, "kinetic_energy": "O 91%", "motion": "stretches As–O"}, {"frequency_cm-1": 1025, "symmetry": "A″ (∥ b)", "relative_intensity": 0, "raman_active": true, "kinetic_energy": "O 81%, As 19%", "motion": "stretches As–O"}]}, "structure": {"cell": {"a": 14.098, "b": 6.803, "c": 10.083, "beta": 127.53}, "sites": [["Sc", "4a", 0, 0.2323, 0], ["As", "4a", 0.1373, 0.107, 0.8233], ["As", "4a", 0.2382, 0.4435, 0.7203], ["As", "4a", 0.3606, 0.0791, 0.6731], ["O", "4a", 0.0259, 0.1107, 0.8338], ["O", "4a", 0.1296, 0.0526, 0.1952], ["O", "4a", 0.1483, 0.3425, 0.7673], ["O", "4a", 0.1521, 0.3935, 0.0761], ["O", "4a", 0.2519, 0.2579, 0.6124], ["O", "4a", 0.2784, 0.0954, 0.0162], ["O", "4a", 0.3664, 0.488, 0.3941], ["O", "4a", 0.4019, 0.0255, 0.3474], ["O", "4a", 0.4621, 0.1721, 0.6605]], "relaxed_in": "r²SCAN", "starting_structure": "a calculated one from the Alexandria database"}, "ground_state": {"method": "r²SCAN", "program": "dft", "energy_above_hull_meV_per_atom": 20, "magnetic_order": "none"}, "notes_on_the_results": {"notes": ["The second strongest line, at 815 cm⁻¹, is 98% as strong as the strongest, so a small error could make them change places.", "The Born charges, as means over directions and each element's atoms, are 4.38 for Sc, 3.83 for As and −1.76 for O. A line's dipole needn't follow from the mean Born charges, since their principal values run from −3.41 to −0.93 for O."]}, "run_times": {"this_property": ["r²SCAN DFPT Γ-point phonons, permittivity and Born charges with their ground state (26 atoms, 30 k-points, further k-points of its own for the field's response): 1.7 min on 16 vCPUs (AMD EPYC)."]}}